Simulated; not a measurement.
{"title": "The residual resistivity of CuAl2 (θ phase) with Ta on sites of Al, 11.9 for each 100 of all its sites, which is 18% of its Al sites", "composition, at.%": {"Cu": 33.3, "Al": 54.8, "Ta": 11.9}, "the perfect crystal": "CuAl2 (θ phase), I4/mcm (140)", "series": ["The residual resistivity of CuAl2 (θ phase) with Ta on sites of Al", "The residual resistivity of CuAl2 (θ phase) with defects, about 12 for each 100 of all the crystal's sites", "The residual resistivity of aluminides with Ta on sites of Al, about 12 for each 100 of all the crystal's sites"], "method": "The Kubo–Greenwood formula, summed by our own script on the levels and velocities of plane-wave PAW DFT in VASP 6.6.1, in r²SCAN, PBEsol and LDA, all on structures that PBEsol relaxed at 400 eV on 2×2×2 k-points. Each method has one self-consistent run on each cell, on 8 other inequivalent k-points, at 400 eV, with a Gaussian smearing of 0.1 eV and the PBE PAW datasets Al, Cu and Ta. The runs have no spin, and no moments were tried. A periodic cell conducts perfectly by itself, so each one's conductivity, as a mean over directions, was summed with an added scattering rate η of 0.1 to 0.5 eV (a Lorentzian's half width), and fitted to 1/(ρ + aη) + cη. The result is the cells' mean ρ, and the extrapolation is our own. The atoms are at rest, so it leaves out phonons, as well as grain boundaries, surfaces, spin–orbit coupling and localisation beyond the cell.", "structures found by": "Three supercells of different shapes each had 70 Cu and 140 Al sites. In each, 25 random Al atoms were replaced by Ta. Each cell was shaken and relaxed on the learned potential PET-MAD, and PBEsol then relaxed its atoms and its cell. The disorder is frozen in, and wasn't annealed. We didn't calculate whether the crystal would hold so much, or would hold it in this form, so a real film may instead have other defects, clusters or a second phase.", "our tests": "We compared about 680 of our results with about 3 defects for each 100 sites, in PBEsol, with the dilute limit by another method and program, which they needn't match exactly. In hosts with ample carriers, about 530 defects with no spin gave a median of 0.99 times that limit, with four fifths between 0.78 and 1.22 times, and all between 0.3 and 2.5. Another 70 weak scatterers, whose limit is under 5 µΩ·cm, gave 0.8 to 2.3 times, and 34 that were run with spin 0.2 to 1.9. In semimetals and other hosts with few carriers, 46 gave 0.1 to 3.3 times. That leaves out the cases that we call unresolved and ten whose guests lay in another place, and no larger amount was compared. The functionals share these errors, so their spread is no bound on them.", "lab check": "This method narrowly passed its lab check on crystals. r²SCAN (or PBEsol, for three with moments) was off by a factor of 1.32 on average, where our limit for passing is 1.35, against the measured residual resistivities of 21 crystals with 2 to 26% of vacancies or solutes. It gave 0.6 to 1.3 times the measured value, but 3.5 times for one nitride whose perfect crystal is unstable. It put in the right order all ten pairs that differ only in amount, and whose measured values differ by over 20%. None had interstitials or exchanged atoms, and none was of NiAl, TiN, Ru, Mo, Rh or Ir.", "results": {"r²SCAN": {"the residual resistivity, in µΩ·cm": 122, "the same from each cell alone, µΩ·cm": [116, 120, 130], "the same from η of 0.2 to 0.6 eV, µΩ·cm": 121, "the same for the perfect crystal, which should give zero, µΩ·cm": 0.8, "states at the Fermi level, per eV and atom": 0.37, "the perfect crystal's states there": 0.29}, "PBEsol": {"the residual resistivity, in µΩ·cm": 117, "the same from each cell alone, µΩ·cm": [113, 114, 123], "the same from η of 0.2 to 0.6 eV, µΩ·cm": 116, "the same for the perfect crystal, which should give zero, µΩ·cm": 0.7, "states at the Fermi level, per eV and atom": 0.4, "the perfect crystal's states there": 0.31}, "LDA": {"the residual resistivity, in µΩ·cm": 116, "the same from each cell alone, µΩ·cm": [113, 113, 122], "the same from η of 0.2 to 0.6 eV, µΩ·cm": 115, "the same for the perfect crystal, which should give zero, µΩ·cm": 0.7, "states at the Fermi level, per eV and atom": 0.4, "the perfect crystal's states there": 0.31}}, "the methods' range, as % of their mean": 5, "the resistivity over the number of defects for each 100 of all the sites, µΩ·cm": {"r²SCAN": 10, "PBEsol": 9.8, "LDA": 9.7}, "each element's rough share of the states at the Fermi level within the atoms' spheres, in r²SCAN, %": {"Cu": 33, "Al": 17, "Ta": 49}, "the relaxed cells, in PBEsol": {"density, g/cm³": 6.58, "the perfect crystal's density, g/cm³": 4.49, "swelling over the perfect crystal with as many sites, % by volume (unsure by 0.5 points or more)": 0.2, "the largest principal strain of any cell against the perfect crystal, at equal volumes, % (unsure by up to 2 points)": 2.4, "rms move of the atoms from their sites, Å": 0.2, "shortest and typical distance from an atom of the first element to the nearest of the second, Å": {"Ta–Ta": [2.6, 2.87], "Ta–Cu": [2.56, 2.65], "Ta–Al": [2.61, 2.71], "Cu–Cu": [2.34, 2.38], "Cu–Al": [2.37, 2.47], "Al–Al": [2.57, 2.72]}}, "the first cell": {"vectors, Å": [[-11.768, -6.012, 4.812], [-6.025, 12.262, -4.867], [-2.907, -9.09, -12.032]], "atoms, Å": [["Al", -16.77, -1.92, -9.76], ["Al", -15.94, -7.09, -7.2], ["Al", -15.61, -5.0, -9.73], ["Al", -16.67, -4.3, -7.31], ["Al", -13.8, 1.29, -12.1], ["Al", -12.79, -4.18, -9.58], ["Al", -12.71, -1.71, -12.03], ["Al", -13.87, -0.73, -9.68], ["Al", -9.88, -1.01, -11.99], ["Al", -9.9, 1.53, -14.57], ["Al", -10.82, 2.41, -12.14], ["Al", -12.64, -9.94, -4.87], ["Al", -13.0, -7.97, -7.29], ["Al", -13.84, -6.86, -4.82], ["Al", -9.65, -7.0, -7.18], ["Al", -9.77, -5.13, -9.59], ["Al", -11.1, -3.83, -7.23], ["Al", -7.99, 1.02, -12.15], ["Al", -7.0, -4.0, -9.66], ["Al", -7.09, -2.06, -12.18], ["Al", -8.15, -1.12, -9.59], ["Al", -7.87, -5.02, -7.17], ["Al", -12.66, 2.4, -9.61], ["Al", -6.57, -7.87, -7.2], ["Al", -7.78, -6.84, -4.76], ["Al", -5.1, -2.1, -9.57], ["Al", -3.83, -5.18, -9.6], ["Al", -4.86, -3.92, -7.21], ["Al", -10.7, -8.11, -4.8], ["Al", -15.72, -0.87, -7.25], ["Al", -15.7, 1.29, -9.85], ["Al", -16.8, 2.34, -7.35], ["Al", -13.98, 1.13, -7.25], ["Al", -12.82, -1.85, -7.11], ["Al", -10.71, 4.32, -9.65], ["Al", -9.8, 1.01, -9.55], ["Al", -10.84, 2.17, -7.19], ["Al", -13.63, -10.96, -2.39], ["Al", -6.78, 2.08, -9.74], ["Al", -7.83, 5.13, -9.95], ["Al", -9.67, -6.89, -2.48], ["Al", -9.9, -4.95, -4.85], ["Al", -10.98, -3.87, -2.55], ["Al", -7.99, 0.94, -7.25], ["Al", -6.77, -3.89, -4.79], ["Al", -6.96, -2.07, -7.26], ["Al", -8.1, -0.95, -4.83], ["Al", -16.91, -1.86, -4.85], ["Al", -3.95, -0.9, -7.28], ["Al", -15.75, -5.03, -4.78], ["Al", -4.84, -2.01, -4.81], ["Al", -9.79, 5.19, -7.14], ["Al", -3.59, -5.06, -4.9], ["Al", -4.83, -3.86, -2.4], ["Al", -13.83, -4.98, -2.46], ["Al", -12.64, -8.05, -2.45], ["Al", -2.01, -0.83, -4.79], ["Al", -16.45, 4.52, -4.8], ["Al", -15.86, -1.01, -2.49], ["Al", -15.79, 1.5, -4.91], ["Al", -16.88, 2.35, -2.43], ["Al", -7.81, -4.99, -2.41], ["Al", -12.97, 1.97, -4.8], ["Al", -12.57, 4.27, -7.35], ["Al", -13.75, 5.4, -4.82], ["Al", -14.06, 0.99, -2.48], ["Al", -12.77, -3.93, -0.06], ["Al", -12.94, -1.98, -2.69], ["Al", -14.11, -0.92, -0.02], ["Al", -10.08, -1.04, -2.41], ["Al", -9.93, 0.97, -4.82], ["Al", -10.98, 2.13, -2.39], ["Al", -7.92, 7.25, -7.43], ["Al", -6.92, 1.9, -4.68], ["Al", -6.97, 4.42, -7.36], ["Al", -8.06, 5.06, -4.75], ["Al", -10.92, -1.91, 0.12], ["Al", -15.61, 5.23, -2.23], ["Al", -9.77, -4.95, 0.05], ["Al", -10.84, -3.77, 2.5], ["Al", -7.06, -4.11, 0.12], ["Al", -6.84, -2.07, -2.3], ["Al", -7.94, -0.88, 0.06], ["Al", -3.84, -0.98, -2.24], ["Al", -4.05, 1.06, -4.95], ["Al", -5.04, 1.92, -2.44], ["Al", -2.02, 1.04, -2.36], ["Al", -6.96, 8.05, -4.9], ["Al", -0.79, -1.98, -2.44], ["Al", -1.84, -0.89, -0.05], ["Al", -13.77, 7.21, -2.23], ["Al", -12.91, 2.16, -0.01], ["Al", -12.64, 4.24, -2.34], ["Al", -9.88, 4.91, -2.47], ["Al", -9.76, 7.17, -4.87], ["Al", -10.99, 8.42, -2.38], ["Al", -9.89, 0.93, -0.04], ["Al", -13.79, -6.94, -9.7], ["Al", -8.09, 6.98, -2.43], ["Al", -6.83, 1.92, -0.2], ["Al", -11.1, -3.99, -12.02], ["Al", -4.17, 5.0, -2.52], ["Al", -15.96, 1.2, 0.06], ["Al", -10.54, -8.03, -9.61], ["Al", -9.7, -11.01, -9.52], ["Al", -8.03, -5.16, -12.13], ["Al", -6.66, -10.04, -9.85], ["Al", -7.72, -7.02, -9.72], ["Al", -17.03, -8.12, -9.69], ["Al", -12.78, -1.97, 2.37], ["Al", -5.09, -3.93, -12.12], ["Al", -13.62, -10.86, -7.3], ["Al", -18.54, -3.93, -9.71], ["Al", -18.52, -1.79, -12.1], ["Al", -19.73, -0.81, -9.54], ["Cu", -17.85, -6.11, -8.48], ["Cu", -6.17, -0.17, -10.84], ["Cu", -14.57, -2.84, -10.81], ["Cu", -14.72, -2.91, -8.44], ["Cu", -11.65, 0.22, -13.31], ["Cu", -11.77, 0.39, -10.92], ["Cu", -14.89, -9.06, -6.02], ["Cu", -14.68, -8.97, -3.7], ["Cu", -11.71, -6.12, -8.39], ["Cu", -11.73, -6.18, -6.02], ["Cu", -9.0, -3.12, -10.85], ["Cu", -8.95, -3.16, -8.39], ["Cu", -8.55, -8.9, -5.97], ["Cu", -14.72, 3.27, -8.44], ["Cu", -5.88, -5.84, -8.39], ["Cu", -5.78, -5.87, -5.95], ["Cu", -17.67, 0.18, -8.5], ["Cu", -17.64, 0.28, -6.13], ["Cu", -15.02, -2.94, -6.1], ["Cu", -15.0, -3.0, -3.67], ["Cu", -11.97, 0.32, -8.49], ["Cu", -11.95, 0.21, -6.05], ["Cu", -8.82, 2.99, -10.83], ["Cu", -8.77, 3.13, -8.46], ["Cu", -11.77, -6.06, -3.61], ["Cu", -11.71, -5.96, -1.22], ["Cu", -8.82, -3.06, -5.98], ["Cu", -8.8, -3.01, -3.57], ["Cu", -6.0, -0.02, -8.49], ["Cu", -6.0, -0.13, -6.06], ["Cu", -5.69, -5.88, -3.59], ["Cu", -11.8, 6.37, -6.07], ["Cu", -2.9, -2.86, -6.06], ["Cu", -2.81, -2.94, -3.62], ["Cu", -17.7, 0.34, -3.76], ["Cu", -5.98, 6.22, -6.13], ["Cu", -14.58, 3.42, -6.09], ["Cu", -14.62, 3.35, -3.61], ["Cu", -14.77, -3.0, -1.28], ["Cu", -3.02, 2.98, -3.67], ["Cu", -11.99, 0.11, -3.57], ["Cu", -12.08, 0.03, -1.2], ["Cu", -8.75, 3.07, -6.08], ["Cu", -9.03, 2.94, -3.69], ["Cu", -11.71, -5.88, 1.2], ["Cu", -11.63, -5.9, 3.53], ["Cu", -8.97, -2.98, -1.19], ["Cu", -8.91, -2.91, 1.22], ["Cu", -5.93, -0.17, -3.66], ["Cu", -5.89, -0.13, -1.2], ["Cu", -8.81, 9.23, -6.05], ["Cu", -8.79, 9.13, -3.61], ["Cu", -14.83, 3.05, -1.26], ["Cu", -17.79, -6.0, -10.82], ["Cu", -11.75, 6.28, -3.64], ["Cu", -11.63, 6.29, -1.23], ["Cu", -12.05, 0.1, 1.17], ["Cu", -14.94, -8.93, -8.49], ["Cu", -8.94, 2.92, -1.17], ["Cu", -11.69, -6.17, -10.82], ["Cu", -6.1, 6.09, -3.65], ["Cu", -9.04, -3.06, -13.25], ["Cu", -11.67, -11.99, -8.44], ["Cu", -11.77, -11.98, -5.99], ["Cu", -8.71, -9.1, -10.84], ["Cu", -8.52, -8.95, -8.39], ["Cu", -3.0, 3.15, -1.29], ["Cu", -5.95, -5.83, -10.88], ["Cu", -8.72, 3.3, -15.74], ["Cu", -8.7, 3.15, -13.25], ["Ta", -4.85, -7.94, -9.66], ["Ta", -13.97, -5.23, -7.17], ["Ta", -11.1, -1.96, -9.62], ["Ta", -9.74, 5.27, -12.07], ["Ta", -12.86, -3.94, -4.95], ["Ta", -14.19, -0.7, -4.85], ["Ta", -9.93, -0.97, -7.31], ["Ta", -18.27, -2.17, -7.31], ["Ta", -11.0, -2.01, -4.89], ["Ta", -5.47, 2.23, -7.12], ["Ta", -18.37, 2.67, -4.98], ["Ta", -11.17, 3.95, -4.93], ["Ta", -8.08, 0.78, -2.44], ["Ta", -5.23, 3.97, -4.95], ["Ta", -16.7, -3.86, -12.05], ["Ta", -5.05, -2.36, 0.07], ["Ta", -13.92, -5.08, -12.04], ["Ta", -12.6, -9.72, -9.58], ["Ta", -6.92, 3.87, -2.47], ["Ta", -17.02, 4.09, 0.02], ["Ta", -8.47, -0.68, -14.52], ["Ta", -15.63, -0.7, -11.99], ["Ta", -10.91, -9.69, -7.27], ["Ta", -3.68, 0.98, -0.06], ["Ta", -3.73, -6.86, -12.01]]}, "run_times": ["relaxations with the learned potential PET-MAD, and not DFT, 4 runs (210 atoms): 43 to 79 s each on 4 vCPUs (AMD EPYC, Intel Xeon).", "PBEsol relaxation, in VASP, 6 runs (210 atoms): 405 to 5,579 s each on 32 vCPUs (AMD EPYC, Intel Xeon).", "r²SCAN single point with optical matrix elements, in VASP, 6 runs (210 atoms): 1,344 to 2,802 s each on 32 vCPUs (AMD EPYC, Intel Xeon).", "PBEsol single point with optical matrix elements, in VASP, 6 runs (210 atoms): 1,406 to 5,753 s each on 32 vCPUs (AMD EPYC, Intel Xeon).", "LDA single point with optical matrix elements, in VASP, 6 runs (210 atoms): 1,351 to 1,944 s each on 32 vCPUs (AMD EPYC, Intel Xeon)."]}